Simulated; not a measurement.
{"subject": "Segregation of F as an interstitial to the (10-12) twin boundary of TaN (WC type)", "series": ["Guests as interstitials at the (10-12) twin boundary of TaN (WC type), in which the guest changes", "F as an interstitial at the grain boundaries of TaN (WC type), in which the boundary changes"], "method": "Plane-wave PAW r²SCAN, at a cutoff of 570 eV, with no spin–orbit coupling, zero-point energy or entropy. The periodic cell has 176 sites and one guest for every 0.69 nm² of the boundary, 8.3 Å from its images. Its size is fixed, and its second boundary, whose atoms are held, is 14.3 Å away. The learned potential PET-MAD proposed forms at the boundary from 66 starts. r²SCAN relaxed 5 of those forms, mostly the likeliest to be lowest. The perfect crystal, in a cell of 128 sites, was searched likewise. Throughout, the perfect crystal included, the guest is an added atom. It may prefer another sort of site, which isn't compared here. A guest beside a vacancy wasn't tried, and a large one may lie lower there. Relaxations ran to 0.015 eV/Å, looser than the program's default, on 5 k-points with a Gaussian smearing of 0.25 eV. Each energy is a single point on 29 k-points, at a smearing of 0.15 eV, with a search for lower electronic states, extrapolated to no smearing. In those the program solves a few k-points and interpolates to the rest, which isn't its default, and the search's trials take a coarser mesh. The other cells' meshes are about as dense. The other methods are such single points on r²SCAN's lowest structures, scaled to their own volume of TaN: PBEsol (510 eV, lengths × 0.9954) and RPBE (510 eV, lengths × 1.0098). Neighbours are an element's atoms up to 1.25 times as far as its nearest. A segregation energy is a form's energy less that of the guest's lowest form in the perfect crystal, so a negative one means that the boundary binds it. The perfect crystal's lowest form was also relaxed in r²SCAN in a cell of 432 sites. That changes its lowest energy by -0.15 eV in r²SCAN, and the segregation energies count from there. PBEsol and RPBE take r²SCAN's change. Whether the guest would dissolve or precipitate isn't tested.", "known_errors": "In our tests on 6 cases in conducting compounds, twice the area moved the lowest segregation energy by 0.03 eV on average (3% of the mean size, and at most 0.05 eV), and the change in the work of separation by 0.02 eV on average (2% of the mean size, and at most 0.03 eV). Harder searches on other potentials found a form over 0.05 eV lower, in the bulk or at the boundary, in 1 of 20 random cases, and on the faces in 1 of 20. The wider cells were of NiAl, RuAl and TiN, the searches were in those, ZrN and TaN, and neither had a silicide or an antisite. An added guest in a conducting compound has many forms. ", "lab_check": "Too few measurements could be compared to pass or fail our segregation energies in conducting compounds. Against the only one, a loosely measured free energy in NiAl, r²SCAN bound the guest too strongly, by 438% of the measured size.", "clean_boundary": {"method": "r²SCAN", "crystal": "WC type", "disorientation_deg": 82.25, "energy_J_m2": 1.331, "excess_volume_A": 0.49, "work_of_separation_J_m2": 5.27, "roomiest_hole_radius_A": 2.19, "roomiest_hole_radius_in_the_bulk_A": 1.84, "repeat_in_coincidence_cells": 1, "found_by": "A search of 13,492 trials on interatomic potentials, ranked by the learned PET-MAD, varied the grains' slide, the boundary's number of atoms and its repeat, at the crystal's composition. r²SCAN relaxed the lowest candidates, and this is the lowest of those that ended soundly, or the simplest that ties with it."}, "in_the_perfect_crystal": [{"form": "interstitial", "r²SCAN": {"nearest_site_of_the_clean_cell_A": 1.7, "guest_to_neighbours_A": {"Ta": [1.91, 1.91, 1.91], "N": [2.32, 2.32, 2.32, 2.32, 2.32, 2.32]}, "guest_Voronoi_volume_A3": 8.2, "largest_move_of_the_host_A": 0.21, "guest_Bader_charge_e": -0.74}}], "at_the_boundary": [{"form": "interstitial, 0.5 Å from the plane", "such_places_per_nm2": 5.82, "r²SCAN": {"nearest_site_of_the_clean_cell_A": 1.86, "guest_to_neighbours_A": {"Ta": [2.05, 2.16, 2.16, 2.32], "N": [2.39, 2.39, 2.53, 2.53]}, "guest_Voronoi_volume_A3": 12.0, "largest_move_of_the_host_A": 0.25, "guest_Bader_charge_e": -0.83, "segregation_energy_eV": -3.39}}, {"form": "on a site of N, whose atom it has pushed into a hole, 0.2 Å from the plane", "such_places_per_nm2": 5.82, "r²SCAN": {"site_without_the_guest": {"neighbours": "5 Ta at a mean 2.20 Å and 8 N at a mean 2.90 Å", "Voronoi_volume_A3": 11.2}, "guest_to_the_pushed_atom_A": 2.58, "guest_to_neighbours_A": {"Ta": [2.2, 2.38, 2.38, 2.45, 2.45], "N": [2.53, 2.58, 2.71, 2.71, 2.87, 2.87, 2.93, 2.93]}, "guest_Voronoi_volume_A3": 12.2, "largest_move_of_the_host_but_for_the_pushed_atom_A": 0.29, "guest_Bader_charge_e": -0.82, "segregation_energy_eV": -2.65}}, {"form": "interstitial, 0.6 Å from the plane", "such_places_per_nm2": 5.82, "r²SCAN": {"nearest_site_of_the_clean_cell_A": 1.96, "guest_to_neighbours_A": {"Ta": [2.09, 2.14, 2.14], "N": [2.46, 2.5, 2.56, 2.94, 2.94]}, "guest_Voronoi_volume_A3": 12.0, "largest_move_of_the_host_A": 0.29, "guest_Bader_charge_e": -0.86, "segregation_energy_eV": -2.04}}, {"form": "on a site of N, whose atom it has pushed into a hole, 1.6 Å from the plane", "such_places_per_nm2": 5.82, "r²SCAN": {"site_without_the_guest": {"neighbours": "5 Ta at a mean 2.12 Å and 6 N at a mean 2.90 Å", "Voronoi_volume_A3": 11.1}, "guest_to_the_pushed_atom_A": 2.47, "guest_off_that_site_A": 0.33, "guest_to_neighbours_A": {"Ta": [2.11, 2.11, 2.3, 2.3, 2.54], "N": [2.47, 2.55, 2.72, 2.76, 2.76, 2.96, 2.96]}, "guest_Voronoi_volume_A3": 11.2, "largest_move_of_the_host_but_for_the_pushed_atom_A": 0.21, "guest_Bader_charge_e": -0.85, "segregation_energy_eV": -1.73}}], "lowest_form": {"segregation_energy_eV": {"r²SCAN": -3.39, "PBEsol": -3.42, "RPBE": -3.17}, "agreement": "The methods agree on the sign. In r²SCAN, PBEsol and RPBE the boundary binds the guest. They span 0.25 eV, or 7% of the largest."}, "cohesion": {"method": "The cell is parted at the weakest cut that was found for the clean boundary (others may be as weak) by 13 Å of vacuum, with a dipole correction, and relaxed. The change in the work of separation is the guest's energy on the faces less that in its lowest form at the boundary (Rice and Wang's measure), so a positive one strengthens it and a negative one embrittles it. This is ideal brittle parting, with no plasticity, and it matters only as far as the guest gathers there. r²SCAN relaxed 3 of the potential's forms on the faces.", "lab_check": "Too few measurements could be compared to pass or fail our changes to cohesion in conducting compounds. r²SCAN had the right sign for 0 of 2 guests that mechanical tests find to strengthen NiAl's boundaries, or for 2 of 2 with the guest left where the cut finds it. No other compound was checked.", "doubts": ["Some of these results are doubtful; see the notes after them."], "with_the_guest_in_its_lowest_form_on_or_just_under_either_face": {"form": "added, 1.5 Å beyond the outermost plane of a face that ends in Ta", "r²SCAN": {"guest_to_neighbours_A": {"Ta": [2.1, 2.1], "N": [2.72]}, "largest_move_of_the_host_A": 0.04, "guest_Bader_charge_e": -0.76, "change_in_work_function_eV": 0.11, "segregation_energy_eV": -6.61}, "change_in_work_of_separation_eV_per_guest": {"r²SCAN": -3.22, "PBEsol": -3.41, "RPBE": -3.55}, "at_this_coverage": {"r²SCAN": {"J_m2": -0.75, "percent_of_the_clean_work": -14.3}}, "agreement": "The methods agree on the sign. In r²SCAN, PBEsol and RPBE it lowers the work of separation of the boundary. They span 0.33 eV, or 9% of the largest."}, "with_the_guest_left_where_that_cut_finds_it": {"form": "added, 0.5 Å beyond the outermost plane of a face that ends in Ta", "r²SCAN": {"guest_to_neighbours_A": {"Ta": [2.19, 2.2, 2.2], "N": [2.73, 3.05, 3.05]}, "largest_move_of_the_host_A": 0.08, "guest_Bader_charge_e": -0.78, "change_in_work_function_eV": -0.09, "segregation_energy_eV": -5.64}, "change_in_work_of_separation_eV_per_guest": {"r²SCAN": -2.25, "PBEsol": -2.19, "RPBE": -2.33}, "at_this_coverage": {"r²SCAN": {"J_m2": -0.52, "percent_of_the_clean_work": -10.0}}, "agreement": "The methods agree on the sign. In r²SCAN, PBEsol and RPBE it lowers the work of this parting, which isn't the easiest. They span 0.14 eV, or 6% of the largest."}, "notes_on_the_results": {"doubts": ["In r²SCAN, PBEsol and RPBE, on the faces, the cell without the guest is magnetic, and the guest can change its moments."]}}, "structure": {"about": "The lowest form at the boundary, relaxed in r²SCAN, in Å, from the guest outwards. The boundary is normal to z.", "cell": [[5.873, 5.847, 0.0], [-5.873, 5.847, 0.0], [0.0, 0.0, 28.58]], "atoms": "F 0.00 0.00 0.00; Ta 0.00 1.13 -1.70; Ta 1.55 0.63 1.36; Ta -1.55 0.63 1.36; Ta 0.00 -2.30 -0.26; N 1.48 -1.50 1.12; N -1.48 -1.50 1.12; N -1.47 2.03 -0.32; N 1.47 2.03 -0.32; N 0.00 1.98 2.33; Ta 0.00 -1.66 2.66; Ta -1.46 -1.22 -2.86; Ta 1.46 -1.22 -2.86; Ta -2.94 1.03 -1.54; Ta 2.94 1.03 -1.54; N 0.00 -2.67 -2.27; Ta 2.94 -2.07 -0.31; Ta -2.94 -2.07 -0.31; Ta 0.00 3.74 -0.31; N -1.46 0.97 -3.33; N 1.47 0.97 -3.33; N -1.48 -0.22 3.50; N 1.48 -0.22 3.50; N 0.00 3.18 -2.31; N -1.47 -3.86 -0.31; N 1.47 -3.86 -0.31; N 2.94 1.97 2.33; N -2.94 1.97 2.33; Ta 2.94 -1.67 2.65; Ta -2.94 -1.67 2.65; N 0.00 -3.85 2.30; N -2.93 -2.66 -2.27; N 2.93 -2.66 -2.27; Ta 1.47 1.95 3.90; Ta -1.47 1.95 3.90; Ta 4.41 0.60 1.30; Ta -4.41 0.60 1.30; N 1.46 4.36 1.10; N -1.46 4.36 1.10; N 0.00 -1.27 -4.57; Ta 0.00 2.41 -4.21; Ta 0.00 4.18 2.64; Ta 0.00 -4.85 -1.57; Ta 0.00 -0.26 5.16; N 0.00 -2.44 4.74; Ta 4.40 -1.23 -2.87; Ta -4.40 -1.23 -2.87; Ta 0.00 -3.46 -4.16; N -2.93 -1.27 -4.57; N 2.93 -1.27 -4.57; N -4.40 0.94 -3.29; N 4.41 0.94 -3.29; Ta -1.47 0.18 -5.40; Ta 1.47 0.18 -5.40; Ta 2.94 2.39 -4.16; Ta -2.94 2.39 -4.16; N -4.41 -0.22 3.51; N 4.41 -0.22 3.51; Ta -1.47 -3.90 3.89; Ta 1.47 -3.90 3.89; N 0.00 3.41 4.74; Ta 2.94 -0.26 5.16; Ta -2.94 -0.26 5.16; N -2.94 -2.44 4.74; N 2.94 -2.44 4.74; N -1.47 1.19 6.00; N 1.47 1.19 6.00; N -1.48 2.37 -5.84; N 1.48 2.37 -5.84; N 0.00 4.59 -4.58; N -1.47 -3.49 -5.82; N 1.47 -3.49 -5.82; Ta 0.00 -2.04 -6.66; Ta -4.40 0.18 -5.40; Ta 4.40 0.18 -5.40; Ta -1.47 -2.47 6.40; Ta 1.47 -2.47 6.40; N 0.00 0.15 -7.07; N 0.00 -1.02 7.25; Ta -1.47 3.37 6.41; Ta 1.47 3.37 6.41; N -4.41 1.19 5.99; N 4.41 1.19 5.99; Ta -2.93 -2.03 -6.66; Ta 2.93 -2.03 -6.66; Ta 0.00 5.59 5.15; N -2.94 0.15 -7.07; N 2.94 0.15 -7.07; Ta 0.00 3.82 -6.67; Ta 0.00 1.16 7.66; N -2.94 -1.02 7.25; N 2.94 -1.02 7.25; Ta -1.47 1.60 -7.92; Ta 1.47 1.60 -7.92; Ta -2.94 1.16 7.66; Ta 2.94 1.16 7.66; N -1.47 -2.07 -8.33; N 1.47 -2.07 -8.33; N 0.00 4.82 7.25; Ta 0.00 -4.69 7.66; N -1.47 2.61 8.49; N 1.47 2.61 8.49; N 0.00 -5.70 -7.07; Ta -1.47 -1.05 8.92; Ta 1.47 -1.05 8.92; Ta -1.47 -4.25 -7.92; Ta 1.47 -4.25 -7.92; Ta 0.00 -0.62 -9.16; N -1.47 -3.24 8.49; N 1.47 -3.24 8.49; N -1.47 3.78 -8.33; N 1.47 3.78 -8.33; Ta -2.94 -0.62 -9.16; Ta 2.94 -0.62 -9.16; N 0.00 1.56 -9.58; N 0.00 0.39 9.75; Ta -4.40 -1.05 8.92; Ta 4.41 -1.05 8.92; N -2.94 1.56 -9.58; N 2.94 1.56 -9.58; N -2.94 0.39 9.75; N 2.94 0.39 9.75; Ta 0.00 2.59 10.15; N 0.00 -4.28 -9.58; Ta 0.00 5.23 -9.17; Ta 0.00 -3.26 10.15; Ta -2.94 2.59 10.15; Ta 2.94 2.59 10.15; Ta -1.47 -2.83 -10.44; Ta 1.47 -2.83 -10.44; N -1.47 -0.66 -10.81; N 1.47 -0.66 -10.81; Ta -1.47 3.02 -10.44; Ta 1.47 3.02 -10.44; N 0.00 -5.46 9.75; N -1.47 -1.82 11.03; N 1.47 -1.82 11.03; Ta -1.47 0.35 11.44; Ta 1.47 0.35 11.45; Ta 0.00 0.78 -11.67; N -4.40 -0.66 -10.81; N 4.40 -0.66 -10.81; N -1.47 4.02 11.03; N 1.47 4.02 11.03; Ta -2.94 0.78 -11.67; Ta 2.94 0.78 -11.67; N 0.00 1.79 12.02; Ta -4.40 0.35 11.45; Ta 4.41 0.35 11.45; N 0.00 -2.87 -11.99; N 0.00 2.98 -11.99; N -2.94 1.79 12.02; N 2.94 1.79 12.02; N -2.94 -2.87 -11.99; N 2.94 -2.87 -11.99; N 0.00 -4.06 12.02; Ta 0.00 -5.07 -11.67; Ta 0.00 -1.92 12.76; Ta -1.47 -1.50 -13.02; Ta 1.47 -1.50 -13.02; Ta -2.94 -1.92 12.76; Ta 2.94 -1.92 12.76; N -1.47 0.59 -13.20; N 1.47 0.59 -13.20; Ta 0.00 3.93 12.76; Ta -1.47 4.34 -13.02; Ta 1.47 4.34 -13.02; N -4.40 0.59 -13.20; N 4.41 0.59 -13.20; Ta 0.00 1.20 13.98; Ta -2.94 1.20 13.98; Ta 2.94 1.20 13.98; N -1.47 -2.90 13.97; N 1.47 -2.90 13.97; N -1.47 2.95 13.97; N 1.47 2.95 13.97; Ta 0.00 -4.65 13.98"}, "run_times": ["relaxations with the learned potential PET-MAD, which propose the guest's sites, 4 runs (128 to 176 atoms): 208 to 494 s each on 16 vCPUs (AMD EPYC, Intel Xeon).", "r²SCAN relaxation, 3 runs (128 to 129 atoms): 271 to 834 s each on 8 vCPUs (AMD EPYC, Intel Xeon).", "r²SCAN single point, with a search for lower electronic states, in the DFT code, 7 runs (128 to 177 atoms): 603 to 4,260 s each on 16 vCPUs (AMD EPYC, AMD EPYC 9755, Intel Xeon, Intel Xeon 6975P-C).", "PBEsol stresses of the perfect crystal, for its lattice, in the DFT code (2 atoms): 7 s on 16 vCPUs (AMD EPYC).", "PBEsol single point, with a search for lower electronic states, in the DFT code, 2 runs (128 to 129 atoms): 354 to 361 s each on 16 vCPUs (AMD EPYC, Intel Xeon).", "RPBE stresses of the perfect crystal, for its lattice, in the DFT code (2 atoms): 10 s on 16 vCPUs (AMD EPYC).", "RPBE single point, with a search for lower electronic states, in the DFT code, 2 runs (128 to 129 atoms): 419 to 709 s each on 16 vCPUs (AMD EPYC, Intel Xeon).", "r²SCAN relaxation, in which at least one calculation stopped for want of memory, 13 runs: 270 to 580 s each on 8 vCPUs (AMD EPYC, Intel Xeon).", "r²SCAN relaxation, 7 runs (176 to 177 atoms): 405 to 1,661 s each on 16 vCPUs (AMD EPYC, Intel Xeon).", "r²SCAN relaxation, 13 runs (176 to 433 atoms): 19 to 87 s each on one H100.", "PBEsol single point, with a search for lower electronic states, in the DFT code, 5 runs (176 to 177 atoms): 39 to 149 s each on one H100.", "RPBE single point, with a search for lower electronic states, in the DFT code, 5 runs (176 to 177 atoms): 35 to 108 s each on one H100.", "r²SCAN single point, with a search for lower electronic states, in the DFT code, 7 runs (128 to 433 atoms): 42 to 210 s each on one H100."]}